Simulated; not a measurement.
{"formula": "Ba2TmCu3O6", "space_group": "P4/mmm", "property": "magnetic ground state among collinear orders", "method": {"name": "r²SCAN", "program": "our DFT code", "known_error": "On insulators without a U in our tests, it told rightly whether a magnet has a net moment or is an antiferromagnet in 124 of 135, missed measured ordered moments by 0.4 μB on average, and gave an order to 9 of 22 that really have none. Its competing phases and elements may have used one too. Put on one zero, their energies agreed within 0.13 meV per atom in nine of ten, but about one magnetic run in fifty ended in another state."}, "notes": ["The moments are spins alone, and a site's is that within a sphere whose radius is about 0.4 of its atom's shortest bond.", "A label such as Cu2 counts that element's sites, in the structure's order.", "Tm is calculated as trivalent, with its 4f electrons held in the core, so their moment and levels are left out. Its PAW file is pslibrary's, regenerated with an added f projector that was set by agreement with VASP.", "Tm's empty 4f level may really lie below the conduction band, and narrow the gap."], "caution": "Some of these results are doubtful; see the notes after them.", "values": {"magnetic_order_without_4f_moments": "antiferromagnetic", "kind_of_order_is_decided_in_this_method": true, "net_moment_without_4f_moments_μB_per_formula_unit": 0.0, "site_moments_without_4f_moments_μB": {"Cu2": [0.5, -0.5]}, "list_of_orders": [{"order": "the ground state's order (spins opposed in all of the Cu2–Cu2 pairs at 3.11 Å, all at 3.82 Å and all at 8.81 Å)", "energy_meV_per_magnetic_atom": -60}, {"order": "spins opposed in all of the Cu2–Cu2 pairs at 3.11 Å, all at 3.82 Å and none at 8.81 Å", "energy_meV_per_magnetic_atom": -60}, {"order": "spins opposed in none of the Cu2–Cu2 pairs at 3.11 Å, all at 3.82 Å and all at 8.81 Å", "energy_meV_per_magnetic_atom": -52}, {"order": "spins opposed in none of the Cu2–Cu2 pairs at 3.11 Å, all at 3.82 Å and none at 8.81 Å", "energy_meV_per_magnetic_atom": -52}, {"order": "parallel spins (0.1 μB on Cu)", "energy_meV_per_magnetic_atom": 0}]}, "structure": {"cell": {"a": 3.826, "c": 11.885}, "sites": [["Ba", "2g", 0, 0, 0.3048], ["Tm", "1a", 0, 0, 0], ["Cu", "1d", 0.5, 0.5, 0.5], ["Cu", "2h", 0.5, 0.5, 0.1313], ["O", "2h", 0.5, 0.5, 0.3487], ["O", "4i", 0, 0.5, 0.1171]], "relaxed_in": "r²SCAN", "starting_structure": "a calculated one from the Open Quantum Materials Database"}, "ground_state": {"method": "r²SCAN", "program": "our DFT code", "energy_above_hull_meV_per_atom": 0}, "notes_on_the_results": {"notes": ["By their coarse meshes of k-points, the list's energies can be several meV off.", "Spins are opposed in all of the Cu2–Cu2 pairs at 3.12 Å and in all at 3.83 Å. The spins form (112) layers 1.3 Å apart, two up and two down. The pairs that O bridges at over 140° are Cu–O–Cu at 3.83 Å (170°), all opposed.", "This is the lowest state found from 12 collinear starts. The list's distances and energies, per magnetic atom, are from rougher runs with fewer k-points, on the structure relaxed from parallel spins. With the two compared states relaxed and with the full k-points, this state lies 62 meV per magnetic atom below the state without moments. The atoms that count as magnetic here are 2/3 of the Cu.", "Without a U, the gap in r²SCAN of a compound with moments on an open d shell can be several times too narrow."]}}